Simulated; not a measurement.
{"formula": "Ni2HfGe", "space_group": "Cmcm", "property": "band gap", "method": {"name": "HSE06, without phonons or spin–orbit coupling", "program": "dft", "known_error": "In our tests HSE06 closed several narrow gaps, of up to 0.3 eV, and an optical one of 0.75 eV. A zero can also be false where the real crystal has a lower symmetry."}, "structure": {"cell": {"a": 3.625, "b": 9.54, "c": 6.476}, "sites": [["Ni", "8f", 0, 0.1292, 0.0551], ["Hf", "4c", 0, 0.4434, 0.25], ["Ge", "4c", 0, 0.7272, 0.25]], "relaxed_in": "r²SCAN", "starting_structure": "a calculated one from the Alexandria database"}, "values": {"band_gap_eV": 0.0}, "ground_state": {"method": "r²SCAN", "program": "dft", "energy_above_hull_meV_per_atom": 69, "band_gap_eV": 0.0, "band_gap_with_spin_orbit_eV": 0.0, "magnetic_order": "none"}, "run_times": {"this_property": ["HSE06 single point with band energies (8 atoms, 144 k-points, bands at 9 k-points): 36 s on 16 vCPUs (AMD EPYC)."]}}